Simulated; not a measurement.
{"formula": "VO2", "space_group": "C2/m", "property": "phonon spectrum", "method": {"name": "harmonic phonons by finite displacements in r²SCAN+U", "program": "Our DFT code for the forces and phonopy 4.13 for the interpolation, with our own scripts for the force constants and sums", "known_error": "In our tests of r²SCAN, 11 of 136 crystals with a measured structure had an imaginary mode, and in 7 crystals whose lowest mode was at 20i to 73i cm⁻¹, VASP's lay within 9 cm⁻¹ of it."}, "notes": ["The force constants are from frozen waves at 9 distinct wavevectors, on a superlattice that is at least 10 Å across.", "The LO–TO splitting is from Born charges and ε∞ found by perturbation theory in our DFT code with PBEsol+U, on the crystal as relaxed in PBEsol+U, with a U of 2.4 eV on V, so the longitudinal modes and the highest frequency are less sure than the rest.", "The zone's boundary is listed only where a wave doubles the cell.", "The dispersion's lines are in the reciprocal axes of the conventional cell, and run from Γ up to the wave that doubles the primitive cell. A point with * is interpolated, which is least sure for the lowest branches, and can make a real mode imaginary. At ζ = 0 the longitudinal modes have their shift for that direction.", "A negative frequency is an imaginary one.", "Wavevectors q are in the reciprocal axes of the conventional cell.", "The remaining notes are on the crystal's structure and ground state.", "A real form can lie above another if it is made at high pressure or temperature. DFT can also misrank two forms, as r²SCAN puts rutile above anatase, and hcp Co above bcc.", "r²SCAN+U can choose the wrong magnetic order, or give one to a crystal that really has none.", "A U can give moments to a compound with one d electron that really has none, as it does the metal SrVO₃, and VO₂, whose ions really pair."], "caution": "Some of these results are doubtful; see the notes after them.", "values": {"has_imaginary_modes": true, "most_imaginary_frequency_cm-1": -87, "most_imaginary_at": "Γ", "highest_frequency_cm-1": 828, "optical_frequencies_at_gamma_cm-1": [-87, -37, 158, 161, 172, 195, 201, 203, 211, 239, 242, 306, 312, 355, 372, 388, 416, 422, 426, 442, 457, 469, 475, 483, 492, 500, 531, 547, 562, 614, 666, 685, 821], "frequencies_at_zone_boundary_cm-1": {"q = (1, 0, 1/2)": [-46, -38, 88, 108, 128, 164, 201, 214, 235, 239, 266, 284, 295, 302, 317, 323, 360, 368, 374, 380, 381, 403, 428, 456, 467, 477, 490, 494, 506, 553, 561, 567, 665, 687, 767, 793], "q = (1/2, 1/2, 1/2)": [98, 104, 131, 145, 213, 223, 225, 230, 246, 265, 272, 283, 288, 302, 319, 326, 347, 353, 368, 370, 390, 396, 406, 432, 447, 469, 484, 490, 525, 532, 535, 560, 718, 737, 744, 781], "q = (1/2, 1/2, 0)": [99, 108, 131, 146, 192, 198, 208, 215, 230, 236, 279, 279, 290, 312, 315, 337, 357, 360, 379, 387, 389, 417, 422, 441, 466, 475, 484, 511, 531, 538, 559, 567, 680, 711, 751, 790], "q = (1, 0, 0)": [118, 132, 180, 195, 207, 215, 244, 267, 275, 280, 304, 305, 312, 316, 318, 323, 348, 357, 392, 395, 396, 399, 418, 422, 468, 487, 500, 502, 521, 534, 560, 569, 663, 670, 806, 817], "q = (0, 0, 1/2)": [118, 133, 178, 178, 187, 195, 212, 217, 250, 274, 282, 286, 288, 294, 309, 311, 314, 360, 368, 394, 400, 407, 433, 444, 451, 484, 488, 488, 514, 520, 541, 567, 699, 700, 806, 819]}, "dispersion_cm-1": {"(ζ, 0, 0)": {"ζ = 0": [-37, 0, 0, 0, 104, 158, 161, 172, 195, 201, 211, 239, 242, 305, 312, 349, 372, 380, 388, 422, 426, 428, 442, 457, 475, 483, 488, 492, 527, 547, 562, 614, 666, 666, 794, 821], "ζ = 1/2*": [75, 103, 152, 158, 181, 182, 188, 207, 215, 228, 246, 274, 276, 315, 318, 329, 371, 381, 390, 404, 407, 411, 435, 440, 467, 488, 489, 495, 524, 545, 552, 600, 669, 674, 795, 827], "ζ = 1": [118, 132, 180, 195, 207, 215, 244, 267, 275, 280, 304, 305, 312, 316, 318, 323, 348, 357, 392, 395, 396, 399, 418, 422, 468, 487, 500, 502, 521, 534, 560, 569, 663, 670, 806, 817]}, "(0, ζ, 0)": {"ζ = 0": [-87, -37, 0, 0, 0, 161, 161, 172, 201, 203, 211, 239, 242, 306, 307, 355, 372, 388, 416, 422, 426, 442, 448, 457, 469, 483, 492, 500, 531, 547, 562, 614, 639, 666, 685, 821], "ζ = 1/2*": [89, 114, 123, 151, 199, 208, 208, 227, 240, 248, 273, 282, 307, 308, 319, 323, 346, 365, 368, 397, 398, 420, 422, 453, 456, 478, 485, 507, 538, 545, 551, 570, 633, 722, 743, 791], "ζ = 1": [118, 132, 180, 195, 207, 215, 244, 267, 275, 280, 304, 305, 312, 316, 318, 323, 348, 357, 392, 395, 396, 399, 418, 422, 468, 487, 500, 502, 521, 534, 560, 569, 663, 670, 806, 817]}, "(0, 0, ζ)": {"ζ = 0": [-37, 0, 0, 0, 155, 158, 161, 172, 195, 201, 211, 239, 242, 303, 312, 346, 372, 380, 388, 422, 426, 433, 442, 457, 473, 475, 483, 492, 530, 547, 562, 614, 666, 682, 783, 821], "ζ = 1/4": [82, 109, 148, 150, 170, 183, 193, 202, 211, 218, 225, 238, 269, 299, 306, 326, 362, 372, 378, 400, 416, 426, 438, 453, 467, 483, 485, 487, 524, 535, 539, 596, 685, 691, 798, 820], "ζ = 1/2": [118, 133, 178, 178, 187, 195, 212, 217, 250, 274, 282, 286, 288, 294, 309, 311, 314, 360, 368, 394, 400, 407, 433, 444, 451, 484, 488, 488, 514, 520, 541, 567, 699, 700, 806, 819]}}, "density_of_states": {"bin_width_cm-1": 50, "percent_of_modes": [0, 2, 7, 6, 11, 10, 9, 11, 9, 10, 8, 4, 0, 3, 3, 3, 2], "percent_imaginary": 0.1}, "mean_frequency_cm-1": null, "zero_point_energy_meV_per_atom": null, "vibrational_entropy_J_per_K_mol_atoms": null, "isochoric_heat_capacity_J_per_K_mol_atoms": null}, "measured": ["Measured on VO2 (low-temperature phase, P21/c): highest zone-centre phonon 710 cm⁻¹ (infrared-active, E perpendicular to a_m, infrared spectroscopy)."], "structure": {"cell": {"a": 8.878, "b": 5.993, "c": 4.458, "beta": 90.48}, "sites": [["V", "4g", 0, 0.2396, 0], ["V", "4i", 0.2582, 0, 0.4866], ["O", "4i", 0.0972, 0, 0.7979], ["O", "4i", 0.3956, 0, 0.1997], ["O", "8j", 0.149, 0.2561, 0.2984]], "relaxed_in": "r²SCAN+U (U = 1 eV on V)", "starting_structure": "a calculated one from the Materials Project"}, "ground_state": {"method": "r²SCAN+U", "program": "our DFT code", "energy_above_hull_meV_per_atom": 9, "magnetic_order": "ferromagnetic", "kind_of_order_is_decided_in_this_method": false}, "notes_on_the_results": {"notes": ["There are imaginary modes at 2 of the 9 wavevectors that were calculated. The lowest calculated mode is 87i cm⁻¹ at Γ. It has 62% of its kinetic energy on O and 38% on V. O moves furthest. So the crystal would distort at 0 K, unless zero-point motion prevents it. Heat can make such a structure stable, which harmonic phonons can't show.", "The optical frequencies at Γ are without the shift of the longitudinal modes, which takes none above the highest.", "The sums over the modes don't count as values, since they need every mode to be real. With every imaginary mode, which is 0.1% of all, taken as a real one of the same size, the sums over the zone give a mean frequency of 382 cm⁻¹, a zero-point energy of 71.0 meV per atom, and at 298 K an entropy of 16.7 and a heat capacity of 18.6 J/(K·mol of atoms). The lowest gap in the spectrum runs from 614 to 632 cm⁻¹.", "The forces are those of its calculated ferromagnetic order at 0 K.", "The remaining notes are on the crystal's structure and ground state.", "The crystal lies 9 meV per atom above another structure of this formula, one from our own calculations in space group P2_1/c.", "The magnetic order is undecided, since the lowest states are too close to rank with confidence.", "The gap depends on the order: in r²SCAN+U and on the same k-points, another state, with opposed spins and no net moment, has a gap that is 0.49 eV wider."]}, "run_times": {"this_property": ["Our DFT code, r²SCAN+U single point, 132 runs (spin-polarised): from 15 s (12 atoms, 512 k-points) to 11 min (48 atoms, 128 k-points) on 16 vCPUs, summing to 5.1 h.", "Our DFT code, PBEsol+U single point, 4 runs (12 atoms, spin-polarised): from 4 s (50 k-points, light settings) to 9 s (72 k-points) on 4 vCPUs (AMD EPYC), summing to 25 s.", "Our DFT code, PBEsol+U single point (12 atoms, 400 k-points, spin-polarised): 12 s on 16 vCPUs (Intel Xeon).", "Our DFT code, PBEsol+U search for the lowest filling of the orbitals, 2 runs (12 atoms, 36 k-points, spin-polarised, light settings): 4 to 17 s each on 4 vCPUs (AMD EPYC).", "Our DFT code, PBEsol+U relaxation, 2 runs (12 atoms, spin-polarised): 8 s (360 k-points, 2 steps) and 13 s (160 k-points, 9 steps) on 16 vCPUs (AMD EPYC).", "Our DFT code, PBEsol+U single point with band energies, 3 runs (12 atoms, 360 k-points, spin-polarised): from 8 s (bands at 30 k-points) to 19 s (bands at 304 k-points) on 16 vCPUs (AMD EPYC), summing to 36 s.", "Our DFT code, PBEsol+U DFPT permittivity and Born charges with their ground state (12 atoms, 360 k-points, 720-point k-mesh for the field's response in a reduced basis, 1,440-point k-mesh for the sum of the electric susceptibility, spin-polarised): 8.0 min on 16 vCPUs (AMD EPYC).", "phonopy, phonon spectrum and thermal properties from given force constants (12 atoms): 5 s on 4 vCPUs (AMD EPYC).", "phonopy, phonon density of states from given force constants (12 atoms): 3 s on 4 vCPUs (AMD EPYC).", "phonopy, phonon dispersion from given force constants (12 atoms): 2 s on 4 vCPUs (AMD EPYC).", "Together these used 85 vCPU-hours."]}}